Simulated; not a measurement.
{"material": "amorphous SiO₂/largely crystalline HfO₂ with an oxide layer of 75% Ta and 25% Sn", "family": "dipole layers between amorphous silica and largely crystalline hafnia", "design": {"dopant": "Ta", "codopant": "Sn", "share": 25}, "added_cations_1e14_per_cm2": {"Sn": 1.81, "Ta": 5.44}, "method": "Learned potentials made this structure. NEP89 quenched the two films, and PET-MAD relaxed them, and then, with every mass set to 25 u, melted the middle of the stack at 5000 K, held it at 3200 K for 4.5 ps, cooled it to 1400 K in 9 ps and then to 100 K, and relaxed it. r²SCAN at 500 eV (PAW, Γ point, dipole correction) then relaxed it for up to 12 steps, towards 0.12 eV/Å. Atoms tagged 0 stayed where the potentials put them, and those tagged 2 moved as one body. The undoped stacks' and crystalline oxides' values were calculated beforehand in the DFT code, with the same PAW files. A threshold shift is the vacuum step of a blank, which is the same stack with a layer of HfO₂, less this stack's.", "check_against_measurements": "This method missed its check: for six elements, differences between mean shifts were 0.32 V off, where 0.25 was allowed and predicting no change gives 0.44. That supports a large change's direction, and not its size. The other quantities are unchecked. No measured shift was compared for Sn.", "limits": "There is no silicon channel, gate metal or fixed charge, and the layer was put at the interface by hand. The potentials have no explicit long-range electrostatics. PET-MAD's energies favour large dipoles more than r²SCAN's do, so it probably exaggerates differences between layers. The slab's free faces can set its gap. The melt's height is fixed by an assumed volume for each oxide, which the added thickness mostly repeats.", "note": "This is one small glass. Its step scatters from glass to glass by 0.6 to 1.2 V, depending on the layer, so only the mean of many is a prediction. A state's shares are as the DFT code divides it among the atoms, and another division would give other shares.", "zero_of_the_shifts": "The blank only adds HfO₂ to HfO₂, which should shift nothing, yet its vacuum step lies 0.26 ± 0.05 V from that of the stack with no layer, for an unknown cause. So the zero of these shifts is unsure by about that much, and those from the blank were mostly more negative than the measured ones. This layer's mean shift is negative from the blank and positive from the stack with no layer, so the calculation doesn't show which way it moves a threshold.", "threshold_shift_of_all_cells_V": {"mean": -0.155, "standard_error": 0.073, "cells": 118, "mean_from_the_stack_with_no_layer": 0.145}, "r2SCAN": {"vacuum_step_hafnia_less_silica_eV": -1.549, "slab_gap_eV": 2.978, "highest_filled_state_shares": {"O": 0.96, "Si": 0.02, "Hf": 0.02, "Ta": 0.0, "Sn": 0.0}, "lowest_empty_state_shares": {"O": 0.49, "Si": 0.0, "Hf": 0.03, "Ta": 0.07, "Sn": 0.41}, "threshold_shift_V": -0.069, "largest_force_left_eV_per_angstrom": 0.086, "dopants": {"Sn": {"effective_coordination_number": 4.93, "oxygen_bond_angstrom": 2.023, "share_of_its_oxygens_on_Si": 0.3, "share_of_its_oxygens_on_Hf": 0.8}, "Ta": {"effective_coordination_number": 5.07, "oxygen_bond_angstrom": 1.943, "share_of_its_oxygens_on_Si": 0.1, "share_of_its_oxygens_on_Hf": 0.83}}, "Si_O_Si_bridges": 44, "oxygens_on_one_Si": 8, "O_O_bonds": 0}, "structure_from_the_learned_potentials": {"cell_angstrom": [10.5, 10.5, 30.0], "elements": "O O O O Si O Si O O O O O Si O O Si Si Si O Si Si O O O Si O Si O O Si O O O Si O O O O O Si Si O O Si O O O O O Si Si O O O O O O Si Si O Si O O O Si Si O O Si O O Si O O Hf Hf O O O O O O O O O Hf Hf O Hf O Hf Hf Hf Hf O O Hf O Hf O O O O O O O O Hf Hf O Hf Hf Hf O O O Hf O O O O O O Hf O Hf O O O O O O Hf Hf O O O Hf O O O O Hf Hf O Ta O Ta O O O O Ta O O O O O Ta Sn O Ta O O O O O O O Ta Sn", "tags": "101100001101111010111001000011101101111100010001011101000000111001010010112112121122211212111222212212111212222211222221211211111212212111122212111111111111111111111111111", "positions_angstrom": [[3.089, 8.653, 9.743], [8.443, 6.073, 7.955], [6.44, 7.702, 12.319], [3.07, 0.005, 18.348], [9.724, 2.888, 8.436], [2.887, 0.908, 8.141], [4.263, 3.494, 7.108], [10.034, 6.24, 5.945], [2.23, 10.473, 11.377], [0.39, 8.913, 10.459], [4.219, 4.968, 6.442], [9.736, 6.653, 10.4], [3.477, 1.831, 9.383], [5.195, 7.212, 10.195], [0.458, 7.318, 12.671], [7.697, 0.242, 5.966], [3.364, 2.658, 12.205], [8.454, 5.959, 6.322], [7.608, 1.528, 11.612], [2.63, 5.547, 12.377], [5.839, 8.436, 11.028], [3.634, 6.554, 8.303], [2.22, 6.694, 6.139], [1.645, 0.889, 16.15], [1.938, 1.7, 7.054], [7.77, 4.581, 5.731], [6.352, 8.117, 6.225], [4.83, 7.526, 6.081], [7.74, 5.088, 10.244], [6.438, 2.324, 12.438], [6.584, 3.916, 12.239], [3.028, 2.708, 6.352], [8.91, 8.792, 8.967], [9.023, 5.609, 9.386], [8.655, 2.882, 7.249], [9.318, 1.935, 9.698], [4.649, 9.322, 11.709], [3.038, 6.755, 13.392], [3.599, 4.219, 12.544], [9.173, 2.015, 11.316], [7.491, 9.409, 8.609], [9.236, 10.458, 5.522], [0.541, 7.594, 8.04], [1.326, 0.603, 12.574], [6.641, 9.567, 5.493], [3.904, 3.24, 8.701], [10.012, 4.357, 9.071], [6.728, 9.424, 10.071], [6.643, 8.289, 7.808], [3.629, 7.098, 9.806], [7.943, 4.657, 11.786], [4.872, 1.966, 12.311], [7.672, 0.173, 7.6], [10.382, 1.205, 12.035], [0.144, 10.117, 7.807], [0.609, 8.67, 5.638], [5.844, 3.1, 6.937], [0.024, 8.908, 8.888], [0.727, 7.261, 6.439], [7.322, 1.73, 5.414], [10.064, 7.877, 11.445], [1.19, 4.892, 12.772], [2.803, 6.144, 10.834], [1.306, 0.767, 5.882], [0.179, 10.134, 6.177], [3.549, 9.904, 10.684], [0.671, 2.4, 7.855], [8.842, 8.55, 12.279], [3.73, 6.478, 6.706], [7.495, 7.1, 5.679], [4.382, 0.62, 9.964], [7.357, 3.101, 6.32], [9.38, 5.215, 17.195], [2.282, 5.388, 20.663], [7.476, 7.102, 24.158], [1.41, 3.425, 20.522], [4.786, 8.691, 17.186], [8.623, 1.852, 24.586], [5.01, 1.984, 20.892], [8.95, 3.603, 22.773], [0.012, 1.874, 21.016], [10.368, 8.831, 20.958], [3.373, 5.348, 24.584], [0.976, 3.599, 22.58], [0.936, 8.851, 24.539], [0.852, 0.062, 20.468], [8.446, 3.521, 16.506], [8.625, 8.85, 24.586], [6.734, 3.493, 20.415], [6.224, 3.604, 22.574], [3.978, 8.807, 19.212], [10.175, 5.465, 13.892], [9.625, 7.183, 16.748], [7.476, 3.602, 24.16], [3.379, 8.856, 24.582], [6.183, 8.853, 24.527], [4.815, 8.854, 23.053], [2.433, 1.509, 20.354], [10.067, 8.852, 23.064], [3.378, 1.852, 24.582], [6.904, 1.997, 13.983], [3.695, 3.602, 22.765], [7.624, 8.85, 20.256], [8.802, 6.964, 14.886], [4.588, 5.475, 17.186], [3.699, 7.103, 22.773], [5.425, 3.419, 18.891], [4.815, 1.854, 23.053], [7.478, 0.101, 24.159], [0.934, 1.854, 24.541], [10.066, 1.853, 23.065], [2.228, 3.601, 24.163], [6.663, 0.053, 20.564], [8.132, 3.641, 18.678], [8.948, 7.105, 22.768], [6.178, 5.353, 24.53], [2.228, 7.102, 24.164], [6.225, 7.101, 22.572], [0.977, 7.105, 22.579], [5.144, 5.32, 20.916], [3.698, 0.105, 22.766], [0.682, 6.672, 15.325], [10.204, 9.096, 16.48], [2.233, 0.102, 24.165], [5.247, 0.256, 15.362], [6.65, 7.172, 20.552], [10.316, 6.863, 18.795], [0.046, 0.416, 18.614], [4.039, 2.052, 17.135], [0.931, 5.356, 24.531], [5.398, 7.069, 19.005], [8.621, 5.355, 24.583], [4.812, 5.352, 23.055], [3.871, 5.413, 19.354], [6.182, 1.855, 24.526], [5.088, 8.814, 20.937], [3.026, 3.533, 19.153], [1.175, 7.202, 20.391], [6.804, 4.557, 16.05], [8.951, 0.102, 22.774], [0.977, 0.101, 22.584], [6.226, 0.101, 22.573], [3.487, 10.451, 16.362], [10.062, 5.355, 23.059], [2.761, 2.473, 10.696], [9.428, 5.037, 19.192], [8.412, 5.83, 12.79], [5.799, 7.118, 16.805], [5.354, 0.234, 19.081], [9.527, 3.931, 14.908], [10.288, 5.376, 20.931], [2.296, 9.035, 20.404], [0.007, 0.377, 16.784], [9.016, 1.35, 16.084], [7.701, 9.62, 14.608], [2.746, 8.889, 15.546], [9.177, 3.562, 11.857], [6.138, 7.375, 15.01], [6.989, 0.762, 15.328], [1.711, 8.045, 14.138], [2.804, 7.121, 18.96], [3.971, 1.744, 19.206], [1.047, 9.921, 13.627], [6.787, 2.064, 16.735], [2.298, 1.827, 13.143], [7.628, 1.756, 20.573], [7.742, 5.455, 20.306], [0.27, 3.757, 18.955], [7.59, 7.36, 17.328], [7.668, 7.923, 13.714], [5.326, 3.562, 16.889]]}, "structure_after_r2SCAN": {"cell_angstrom": [10.5, 10.5, 30.0], "elements": "O O O O Si O Si O O O O O Si O O Si Si Si O Si Si O O O Si O Si O O Si O O O Si O O O O O Si Si O O Si O O O O O Si Si O O O O O O Si Si O Si O O O Si Si O O Si O O Si O O Hf Hf O O O O O O O O O Hf Hf O Hf O Hf Hf Hf Hf O O Hf O Hf O O O O O O O O Hf Hf O Hf Hf Hf O O O Hf O O O O O O Hf O Hf O O O O O O Hf Hf O O O Hf O O O O Hf Hf O Ta O Ta O O O O Ta O O O O O Ta Sn O Ta O O O O O O O Ta Sn", "tags": "101100001101111010111001000011101101111100010001011101000000111001010010112112121122211212111222212212111212222211222221211211111212212111122212111111111111111111111111111", "positions_angstrom": [[3.199, 8.657, 9.767], [8.443, 6.073, 7.955], [6.622, 7.804, 12.375], [3.701, -0.065, 18.393], [9.724, 2.888, 8.436], [2.887, 0.908, 8.141], [4.263, 3.494, 7.108], [10.034, 6.24, 5.945], [2.322, 10.432, 11.458], [0.514, 8.935, 10.408], [4.219, 4.968, 6.442], [9.891, 6.638, 10.373], [3.498, 1.821, 9.377], [5.281, 7.198, 10.261], [0.716, 7.366, 12.619], [7.697, 0.242, 5.966], [3.451, 2.656, 12.199], [8.454, 5.959, 6.322], [7.673, 1.541, 11.53], [2.788, 5.555, 12.32], [5.928, 8.441, 11.081], [3.634, 6.554, 8.303], [2.22, 6.694, 6.139], [2.225, 0.833, 16.216], [1.938, 1.7, 7.054], [7.77, 4.581, 5.731], [6.352, 8.117, 6.225], [4.83, 7.526, 6.081], [7.823, 5.168, 10.33], [6.545, 2.311, 12.428], [6.723, 3.916, 12.327], [3.028, 2.708, 6.352], [8.914, 8.795, 9.0], [9.07, 5.636, 9.388], [8.655, 2.882, 7.249], [9.386, 1.914, 9.69], [4.73, 9.325, 11.754], [3.256, 6.758, 13.305], [3.734, 4.215, 12.499], [9.255, 1.999, 11.304], [7.491, 9.409, 8.609], [9.236, 10.458, 5.522], [0.541, 7.594, 8.04], [1.409, 0.614, 12.62], [6.641, 9.567, 5.493], [3.904, 3.24, 8.701], [10.012, 4.357, 9.071], [6.743, 9.443, 10.072], [6.643, 8.289, 7.808], [3.728, 7.102, 9.8], [8.074, 4.666, 11.847], [4.968, 1.972, 12.335], [7.672, 0.173, 7.6], [10.455, 1.178, 12.046], [0.144, 10.117, 7.807], [0.609, 8.67, 5.638], [5.844, 3.1, 6.937], [0.024, 8.908, 8.888], [0.727, 7.261, 6.439], [7.322, 1.73, 5.414], [10.279, 7.857, 11.399], [1.347, 4.904, 12.71], [2.893, 6.119, 10.78], [1.306, 0.767, 5.882], [0.179, 10.134, 6.177], [3.636, 9.901, 10.72], [0.671, 2.4, 7.855], [9.049, 8.523, 12.195], [3.73, 6.478, 6.706], [7.495, 7.1, 5.679], [4.42, 0.624, 9.964], [7.357, 3.101, 6.32], [9.945, 5.278, 17.229], [2.992, 5.351, 20.746], [8.246, 7.063, 24.178], [2.096, 3.401, 20.525], [5.204, 8.515, 17.194], [9.394, 1.813, 24.606], [5.747, 1.906, 20.898], [9.72, 3.564, 22.793], [0.734, 1.844, 21.029], [11.083, 8.8, 20.976], [4.143, 5.309, 24.604], [1.746, 3.56, 22.6], [1.707, 8.812, 24.559], [1.563, 0.03, 20.479], [8.913, 3.633, 16.6], [9.395, 8.811, 24.606], [7.441, 3.451, 20.409], [6.994, 3.565, 22.594], [4.64, 8.756, 19.244], [10.433, 5.535, 13.892], [10.108, 7.234, 16.749], [8.246, 3.563, 24.18], [4.149, 8.816, 24.603], [6.953, 8.814, 24.548], [5.585, 8.815, 23.073], [3.14, 1.461, 20.382], [10.837, 8.814, 23.084], [4.148, 1.814, 24.602], [7.113, 1.899, 13.911], [4.465, 3.563, 22.785], [8.312, 8.82, 20.242], [9.218, 7.084, 14.88], [4.942, 5.434, 17.252], [4.47, 7.064, 22.793], [6.113, 3.352, 18.897], [5.585, 1.815, 23.073], [8.249, 0.062, 24.18], [1.704, 1.815, 24.561], [10.837, 1.814, 23.085], [2.999, 3.562, 24.183], [7.342, 0.021, 20.556], [8.845, 3.599, 18.72], [9.718, 7.066, 22.788], [6.949, 5.314, 24.55], [2.999, 7.063, 24.184], [6.996, 7.062, 22.592], [1.748, 7.066, 22.599], [5.888, 5.268, 20.939], [4.469, 0.066, 22.786], [1.073, 6.702, 15.273], [10.799, 9.104, 16.552], [3.004, 0.063, 24.185], [5.917, 0.15, 15.638], [7.342, 7.146, 20.552], [10.967, 6.86, 18.82], [0.703, 0.403, 18.642], [4.597, 2.01, 17.196], [1.701, 5.318, 24.552], [6.062, 6.985, 19.008], [9.391, 5.316, 24.603], [5.582, 5.313, 23.075], [4.526, 5.378, 19.437], [6.953, 1.816, 24.547], [5.813, 8.757, 20.948], [3.718, 3.494, 19.221], [1.862, 7.178, 20.416], [7.278, 4.89, 16.438], [9.722, 0.063, 22.794], [1.747, 0.062, 22.604], [6.996, 0.062, 22.594], [4.073, 10.326, 16.394], [10.833, 5.316, 23.079], [2.811, 2.449, 10.711], [10.139, 5.048, 19.214], [8.585, 5.827, 12.863], [6.354, 6.97, 16.838], [6.027, 0.162, 19.057], [9.85, 3.978, 14.92], [11.017, 5.332, 20.948], [3.003, 9.003, 20.459], [0.566, 0.393, 16.821], [9.472, 1.328, 16.179], [8.166, 9.666, 14.494], [3.283, 8.967, 15.298], [9.278, 3.543, 11.854], [6.565, 7.347, 15.044], [7.568, 0.801, 15.299], [2.019, 8.113, 14.086], [3.449, 7.08, 19.031], [4.654, 1.675, 19.222], [1.156, 9.96, 13.725], [7.27, 2.326, 16.531], [2.373, 1.86, 13.148], [8.328, 1.706, 20.547], [8.46, 5.442, 20.309], [0.983, 3.774, 18.937], [8.123, 7.434, 17.317], [7.975, 7.932, 13.69], [5.766, 3.62, 16.931]]}, "run_times": ["melt and quench of 2 cells with the learned potential PET-MAD, 64 runs (171 atoms): 2,475 to 5,397 s each on 4 vCPUs (AMD EPYC, Intel Xeon).", "r²SCAN relaxation, 128 runs (171 atoms): 139 to 2,448 s each on 16 vCPUs (AMD EPYC, Intel Xeon).", "HSE06 single point, 4 runs (171 atoms): 484 to 1,053 s each on 16 vCPUs (AMD EPYC, Intel Xeon)."]}